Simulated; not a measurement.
{"formula": "Zn4CoO5", "space_group": "P3m1", "property": "surface energy and band edges", "of": {"face": "(1 0 -1 0)", "terminations": ["Zn3Co2O5, with Zn5O5 at 0.93 Å beneath it as cut", "Zn5O5, with Zn3Co2O5 at 0.93 Å beneath it as cut"]}, "method": {"name": "r²SCAN+U (U = 2.3 eV on Co) on a slab", "program": "dft", "known_error": "Magnets with a gap are untested, and on ten faces of other crystals ionisation energies were on average 0.8 eV too low in r²SCAN and 0.4 eV off in HSE06, and up to 1.7 and 1.1 too low. No slab in those tests had a U."}, "notes": ["The slab was started in the crystal's magnetic order, and no other was tried at the face.", "The band edges are the crystal's own, and leave out the face's states in the gap, which either side may hold.", "The moments are sizes, for each element's outermost atoms, however deep those lie. Each is within a sphere whose radius is about 0.4 of its atom's shortest bond, so a change in that bond at the face changes the value by that alone.", "The cut breaks 9.5 Zn–O (1.97 Å) and 2.4 Co–O (1.98 Å) bonds per nm², for the two new faces together.", "The slab's two sides differ, so its energy and stress are their means, and any pair of numbers is in the order of the terminations.", "The slab is bare and stoichiometric. A learned potential (PET-OMat) chose its cut and starting positions, from which r²SCAN+U relaxed it, with its middle held. A reconstruction may have been missed.", "The remaining notes are on the crystal's structure and ground state.", "A non-collinear magnetic order, of which none was calculated, may be lower.", "In our tests on oxides, the gap in r²SCAN with a U missed measured ones by 0.5 eV on average, and was about as often too wide as too narrow.", "r²SCAN+U can choose the wrong magnetic order, or give one to a crystal that really has none."], "caution": "Some of these results are doubtful; see the notes after them.", "structure": {"cell": {"a": 3.238, "c": 26.08}, "sites": [["Zn", "1a", 0, 0, 0], ["Zn", "1a", 0, 0, 0.2006], ["Zn", "1a", 0, 0, 0.4012], ["Zn", "1a", 0, 0, 0.6008], ["Zn", "1a", 0, 0, 0.8004], ["Zn", "1b", "1/3", "2/3", 0.501], ["Zn", "1b", "1/3", "2/3", 0.7006], ["Zn", "1b", "1/3", "2/3", 0.9002], ["Co", "1b", "1/3", "2/3", 0.1001], ["Co", "1b", "1/3", "2/3", 0.3008], ["O", "1a", 0, 0, 0.0757], ["O", "1a", 0, 0, 0.2764], ["O", "1a", 0, 0, 0.4772], ["O", "1a", 0, 0, 0.6767], ["O", "1a", 0, 0, 0.8763], ["O", "1b", "1/3", "2/3", 0.1767], ["O", "1b", "1/3", "2/3", 0.3774], ["O", "1b", "1/3", "2/3", 0.577], ["O", "1b", "1/3", "2/3", 0.7765], ["O", "1b", "1/3", "2/3", 0.9761]], "relaxed_in": "r²SCAN+U (U = 2.3 eV on Co)", "starting_structure": "a calculated one from the Materials Project", "slab": {"atoms": 240, "thickness_A": 16.8, "surface_cell": {"a": 6.47, "b": 26.08, "gamma": 90.0}}}, "values": {"mean_surface_energy_J_per_m2": 1.14, "ionisation_energy_eV": [5.69, 5.82], "electron_affinity_eV": [4.72, 4.85], "filled_surface_states_above_valence_top_eV": 0.43, "mean_tensile_surface_stress_averaged_over_directions_N_per_m": -1.3, "outer_atoms_move_out_from_slab_middle_A": [{"O": -0.05, "Zn": -0.34, "Co": -0.23}, {"Zn": -0.33, "O": -0.02}], "moment_within_spheres_of_topmost_atoms_μB": [{"Co": 2.36}, {"Co": 2.43}], "their_moment_within_spheres_in_the_crystal_μB": [{"Co": 2.46}, {"Co": 2.46}]}, "ground_state": {"method": "r²SCAN+U", "program": "dft", "energy_above_hull_meV_per_atom": 2, "magnetic_order": "antiferromagnetic"}, "notes_on_the_results": {"notes": ["HSE06 wasn't run on this slab, and so gives no band edges, but it gives the crystal a gap of 1.88 eV.", "The surface stress isn't converged with thickness: a thinner slab gives -0.9 N/m.", "In the slab's middle, the orbitals that have a U started from the crystal's own filling. Near its faces they went on from a thinner slab's, which had started from that too. The free atoms were slightly shaken. Some or all of the outer Co ions ended in another filling than the crystal's. The outer ions' other fillings weren't searched, and one may lie lower.", "The remaining notes are on the crystal's structure and ground state.", "In its magnetic order, a distortion shifts atoms by up to 0.01 Å, which is averaged out in the structure that is given."]}, "run_times": {"this_property": ["The learned potential PET-OMat, first guess at the structure, which DFT may not use (80 atoms): 11 s on 4 vCPUs (Intel Xeon).", "The learned potential PET-OMat, screening and relaxations of candidate slabs, 5 runs: from 10 s (at most 96 atoms) to 7.3 min (at most 200 atoms, 4 faces) on 16 vCPUs (AMD EPYC), summing to 14 min.", "r²SCAN+U single point, 4 runs (240 atoms, 10 k-points, spin-polarised, cell with vacuum): 15 to 25 min each on 32 vCPUs (Intel Xeon), summing to 77 min.", "r²SCAN+U single point, 5 runs (spin-polarised): from 2.3 min (80 atoms, 60 k-points) to 15 min (160 atoms, 10 k-points, cell with vacuum) on 16 vCPUs, summing to 40 min.", "r²SCAN+U relaxation in a fixed cell, 4 runs (spin-polarised, 5 steps): from 6.7 min to 14 min (both of those: 160 atoms, 4 k-points, cell with vacuum) on 16 vCPUs, summing to 42 min.", "r²SCAN+U relaxation in a fixed cell, 4 runs (4 k-points, spin-polarised, cell with vacuum): from 14 min (240 atoms, 5 steps) to 56 min (240 atoms, 8 steps) on 32 vCPUs (Intel Xeon), summing to 1.8 h.", "r²SCAN+U single point with band energies, 3 runs (240 atoms, 10 k-points, spin-polarised, cell with vacuum): from 27 min (bands at 11 k-points) to 33 min (bands at 14 k-points) on 32 vCPUs (Intel Xeon), summing to 87 min.", "r²SCAN+U single point with band energies, 2 runs (80 atoms, bands at 1 k-point, spin-polarised): 51 s (12 k-points) and 58 s (30 k-points) on 16 vCPUs.", "r²SCAN+U single point, unfinished (160 atoms, 25 k-points, spin-polarised, cell with vacuum): 33 min on 32 vCPUs (Intel Xeon).", "r²SCAN+U single point, with its SCF unconverged, 2 runs (160 atoms, 25 k-points, spin-polarised, cell with vacuum): 6.6 to 17 h each on 32 vCPUs (Intel Xeon).", "r²SCAN+U single point, out of memory (160 atoms, 25 k-points, spin-polarised, cell with vacuum): 31 s on 32 vCPUs (Intel Xeon).", "HSE06 single point with band energies (80 atoms, 9 k-points, bands at 3 k-points, spin-polarised): 4.5 min on 32 vCPUs (AMD EPYC).", "Together these used 956 vCPU-hours.", "These runs were for 5 cuts of its faces together."]}}